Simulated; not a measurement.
{"formula": "Ti2GeC", "space_group": "P6_3/mmc", "property": "relaxed structure and ground state", "method": {"name": "LDA", "program": "dft", "in_general": "The crystal is relaxed with density functional theory in a plane-wave PAW code, using LDA, the local density approximation, with spin. DFT starts from a learned potential's guess (PET-MAD or PET-OMat) where that lies near the starting structure, and from the starting structure too where the guess goes far. A few collinear magnetic orders are tried wherever a moment survives, and the relaxation keeps the starting symmetry unless such an order lowers it. All this is at 0 K, for perfectly ordered crystals, without zero-point energy, spin–orbit coupling, a Hubbard U or long-range dispersion forces.", "caveats": ["Its PAW files were made for PBE, and in tests two programs' LDA formation energies typically differed by 0.01 eV per atom, and by 0.02 in oxides."]}, "structure": {"cell": {"a": 3.029, "c": 12.766}, "sites": [["Ti", "4f", "1/3", "2/3", 0.5895], ["Ge", "2c", "1/3", "2/3", 0.25], ["C", "2a", 0, 0, 0]], "relaxed_in": "LDA", "starting_structure": "a calculated one from the Materials Project", "before_relaxation": {"space_group": "P6_3/mmc", "cell": {"a": 3.087, "c": 12.916}, "sites": [["Ti", "4f", "1/3", "2/3", 0.5893], ["Ge", "2c", "1/3", "2/3", 0.25], ["C", "2a", 0, 0, 0]]}}, "values": {"volume_Å3_per_atom": 12.68, "density_g_per_cm3": 5.91, "formation_energy_eV_per_atom": -0.917, "band_gap_eV": 0.0, "magnetic_order": "none"}, "notes_on_the_results": {"notes": ["Relaxed Ti₂GeC: space group P6_3/mmc, 8 atoms in the primitive cell, 12.68 Å³ per atom, 5.91 g/cm³", "Neighbours: Ti has 3 C at 2.09 Å, 3 Ge at 2.69 Å and 9 Ti (3 at 2.88 and 6 at 3.03 Å). Ge has 6 Ti at 2.69 Å and 6 Ge at 3.03 Å [anticuboctahedron]. C has 6 Ti at 2.09 Å [CTi₆ octahedron].", "Formation energy: −0.917 eV per atom, from ω-Ti (space group P6/mmm; LDA puts this form 24 meV per atom lower than hcp Ti), Ge (space group Fd-3m) and graphite (space group P6_3/mmc).", "Magnetism: no moments. No lower state came from starting with parallel spins.", "Band gap (LDA): none, so it is a metal. The density of states at the Fermi level, averaged over about 0.1 eV, is 0.43 per eV per atom."]}, "run_times": {"this_calculation": ["LDA single point, 5 runs (8 atoms): from 4 s (432 k-points, light settings) to 8 s (1,024 k-points) on 4 vCPUs (AMD EPYC), summing to 31 s.", "LDA relaxation, 2 runs (8 atoms): 13 s (432 k-points, 5 steps) and 13 s (1,024 k-points, 4 steps) on 4 vCPUs (AMD EPYC).", "LDA single point with band energies (8 atoms, 507 k-points, bands at 216 k-points): 20 s on 4 vCPUs (AMD EPYC).", "Together these used 5.1 vCPU-minutes."]}}